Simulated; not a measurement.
{"formula": "CsZrF5", "space_group": "P4/mmm", "property": "refractive index and optical absorption", "method": {"name": "r²SCAN by independent particles, moved to HSE06's gap, without excitons, local fields, phonons or spin–orbit coupling", "program": "dft", "known_error": "In our tests on 54 crystals with direct gaps over 1.2 eV, it missed the refractive index measured below the gap by 3% on average, while Abbe numbers were about a quarter too high, and absorption near the edge was often only half the measured."}, "notes": ["The onsets rest on HSE06's gap, which is too narrow in such halides, and leave out excitons, which lower a real edge and so take back part of that error. In our tests on five, that gap lay from 1.5 eV under the measured edge of absorption to 0.3 above it.", "The remaining notes are on the crystal's structure and ground state.", "The gap of a halide in r²SCAN is typically 25 to 35% too narrow, by our tests."], "caution": "The crystal's structure or ground state is in some doubt; see the notes after the results.", "values": {"refractive_index_at_long_wavelengths": 1.43, "electronic_permittivity": 2.04, "refractive_index_at_589_nm": 1.44, "refractive_index_at_589_nm_by_polarisation": {"across c": 1.45, "along c": 1.41}, "birefringence_at_long_wavelengths": 0.041, "birefringence_at_589_nm": 0.043, "abbe_number": 77, "onset_of_direct_absorption_at_1_per_μm_eV": 8.75, "onset_above_band_gap_eV": 0.52, "onset_of_direct_absorption_at_10_per_μm_eV": 8.83, "direct_absorption_at_589_nm_per_μm": 0, "efficiency_of_an_ideal_solar_cell_0.5_μm_thick_by_direct_absorption_percent": 0.0}, "structure": {"cell": {"a": 6.043, "c": 4.188}, "sites": [["Cs", "1a", 0, 0, 0], ["Zr", "1d", 0.5, 0.5, 0.5], ["F", "1c", 0.5, 0.5, 0], ["F", "4k", 0.2679, 0.2679, 0.5]], "relaxed_in": "r²SCAN", "starting_structure": "a calculated one from the Alexandria database"}, "ground_state": {"method": "r²SCAN", "program": "dft", "energy_above_hull_meV_per_atom": 68, "magnetic_order": "none"}, "notes_on_the_results": {"notes": ["Every transition is moved up by 1.51 eV, which makes the least direct gap 8.23 eV, as in HSE06. That is also its band gap.", "The transition across r²SCAN's least direct gap, at Γ, is forbidden or nearly so: its Kane energy 2|p|²/m is under 0.01 eV. The first transition at that point whose mean Kane energy is 1 eV or more lies 0.69 eV higher.", "Direct absorption that is under 1 per μm, but can still matter in a thick piece, begins at the least direct gap of 8.23 eV.", "The polarisations' onsets lie close together: their spread, from where one reaches 1 per μm to where all do, is 0.01 eV.", "Up to 15 eV, the mean ε₂, smoothed by 0.1 eV, has peaks of 2.6 at 9.7 eV, 2.6 at 10.0 eV, 1.2 at 10.8 eV and 2.8 at 13.3 eV.", "The remaining notes are on the crystal's structure and ground state.", "The crystal's relaxation began in space group Imma with 14 atoms in the primitive cell, and ended within 0.03 Å of the higher symmetry of space group P4/mmm.", "The crystal lies 68 meV per atom above another structure of this formula, one built by analogy with a form of CsTbF₅, in space group Cmce."]}, "run_times": {"this_property": ["HSE06 single point with band energies (7 atoms, 45 k-points, bands at 6 k-points): 4 s on 16 vCPUs (AMD EPYC).", "r²SCAN single point with independent-particle optics (7 atoms, 175 k-points, 67 bands, k·p interpolation between the k-points): 31 s on 4 vCPUs (Intel Xeon).", "r²SCAN single point with independent-particle optics (7 atoms, 175 k-points, 1 k-point for the optics, 27 empty bands): 11 s on 4 vCPUs (Intel Xeon).", "Together these used 3.9 vCPU-minutes."]}}